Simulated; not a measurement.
{"series": "on bare monoclinic ZrO₂(-111): a precursor of Zr dissociates at its bond to NMe₂", "what_changes": "the rest of the precursor", "about": "These values are gathered from the members' own records, and the series may have further members that aren't given here. A pair of members is compared in the methods that have both. The methods disagree on it if two put it in opposite orders, each by more than any stated margin, and it's otherwise too close to tell if one is within that margin. Signs are counted likewise. A percentage is null where the mean size is within the margin. Agreement between methods doesn't show that they're right.", "quantities": [{"quantity": "the adsorption energy, in eV", "methods_and_checks": ["Plane-wave PAW DFT on slabs in VASP 6.6.1, with no zero-point terms. A learned potential proposed the structures, r²SCAN+rVV10 converged them, and any other method is a single point on those. This sort of step missed our check against measurements. Against 2 measured activation energies of water's and methanol's sticking on Si(001), with zero-point terms added, r²SCAN+rVV10 was off by 0.45 eV on average (123% of their mean size), and too low in each. On the same structures the error was 0.27 eV (74%) in HSE06-D3(BJ), 0.33 eV (92%) in rev-vdW-DF2, 0.15 eV (40%) in RPBE. An apparent activation energy of sticking is only a rough measure of the saddle's energy from the gas. No precursor was checked. These checks, and any counts of repeated searches, are from calculations in our DFT code, another code. On our DFT code's structures for 81 cases, VASP's barriers and energies differed from that code's by a mean 0.016 eV in r²SCAN+rVV10 (1.4% of their mean size), by 0.009 eV or less in HSE06-D3(BJ) and RPBE (under 1%), and by 0.031 eV in rev-vdW-DF2 (3%). In the 38 quickest of 64 cases that were repeated whole, r²SCAN+rVV10's values differed by a median 0.013 eV (1%). But three of those searches ended with another path or site, and had values up to fourfold, or 1.5 eV, apart. RPBE has no dispersion term, so can put a state that dispersion binds, as it does a large adsorbed molecule, far too high. The methods' agreement is therefore also counted without it."], "members": [{"member": "Zr(NMe₂)₄", "note": "Its own record lists a doubt. Its path starts with one bond already parted, for which no saddle was located.", "r²SCAN+rVV10": -3.69, "HSE06-D3(BJ)": -3.97, "rev-vdW-DF2": -3.17, "RPBE": 0.01}, {"member": "ZrCp(NMe₂)₃", "note": "Its own record lists a doubt.", "r²SCAN+rVV10": -2.99, "HSE06-D3(BJ)": -3.22, "rev-vdW-DF2": -2.47, "RPBE": 0.96}], "agreement": {"margin": 0.03, "all methods but RPBE": {"on_each_member's_sign": {"agree": 2, "disagree": 0}, "on_each_pair's_order": {"agree": 1, "disagree": 0}}, "all methods": {"on_each_member's_sign": {"agree": 0, "disagree": 1, "too_close_to_tell": 1}, "on_each_pair's_order": {"agree": 1, "disagree": 0}}, "HSE06-D3(BJ) against r²SCAN+rVV10": {"on_each_member's_sign": {"agree": 2, "disagree": 0}, "on_each_pair's_order": {"agree": 1, "disagree": 0}, "mean_difference": -0.255, "mean_absolute_difference_as_percent_of_the_mean_size": 7.6, "mean_absolute_difference_in_changes_between_members_as_percent_of_their_mean_size": 7.1}, "rev-vdW-DF2 against r²SCAN+rVV10": {"on_each_member's_sign": {"agree": 2, "disagree": 0}, "on_each_pair's_order": {"agree": 1, "disagree": 0}, "mean_difference": 0.52, "mean_absolute_difference_as_percent_of_the_mean_size": 15.6, "mean_absolute_difference_in_changes_between_members_as_percent_of_their_mean_size": 0.0}, "RPBE against r²SCAN+rVV10": {"on_each_member's_sign": {"agree": 0, "disagree": 1, "too_close_to_tell": 1}, "on_each_pair's_order": {"agree": 1, "disagree": 0}, "mean_difference": 3.83, "mean_absolute_difference_as_percent_of_the_mean_size": 114.5, "mean_absolute_difference_in_changes_between_members_as_percent_of_their_mean_size": 35.7}}}, {"quantity": "the reaction energy, in eV", "methods_and_checks": ["Plane-wave PAW DFT on slabs in VASP 6.6.1, with no zero-point terms. A learned potential proposed the structures, r²SCAN+rVV10 converged them, and any other method is a single point on those. This sort of step missed our check against measurements. Against 2 measured activation energies of water's and methanol's sticking on Si(001), with zero-point terms added, r²SCAN+rVV10 was off by 0.45 eV on average (123% of their mean size), and too low in each. On the same structures the error was 0.27 eV (74%) in HSE06-D3(BJ), 0.33 eV (92%) in rev-vdW-DF2, 0.15 eV (40%) in RPBE. An apparent activation energy of sticking is only a rough measure of the saddle's energy from the gas. No precursor was checked. These checks, and any counts of repeated searches, are from calculations in our DFT code, another code. On our DFT code's structures for 81 cases, VASP's barriers and energies differed from that code's by a mean 0.016 eV in r²SCAN+rVV10 (1.4% of their mean size), by 0.009 eV or less in HSE06-D3(BJ) and RPBE (under 1%), and by 0.031 eV in rev-vdW-DF2 (3%). In the 38 quickest of 64 cases that were repeated whole, r²SCAN+rVV10's values differed by a median 0.013 eV (1%). But three of those searches ended with another path or site, and had values up to fourfold, or 1.5 eV, apart. RPBE has no dispersion term, so can put a state that dispersion binds, as it does a large adsorbed molecule, far too high. The methods' agreement is therefore also counted without it."], "members": [{"member": "Zr(NMe₂)₄", "note": "Its own record lists a doubt.", "r²SCAN+rVV10": -4.01, "HSE06-D3(BJ)": -4.38, "rev-vdW-DF2": -3.5, "RPBE": -0.45}, {"member": "ZrCp(NMe₂)₃", "note": "Its own record lists a doubt.", "r²SCAN+rVV10": -3.27, "HSE06-D3(BJ)": -3.63, "rev-vdW-DF2": -2.82, "RPBE": 0.49}], "agreement": {"margin": 0.03, "all methods but RPBE": {"on_each_member's_sign": {"agree": 2, "disagree": 0}, "on_each_pair's_order": {"agree": 1, "disagree": 0}}, "all methods": {"on_each_member's_sign": {"agree": 1, "disagree": 1}, "on_each_pair's_order": {"agree": 1, "disagree": 0}}, "HSE06-D3(BJ) against r²SCAN+rVV10": {"on_each_member's_sign": {"agree": 2, "disagree": 0}, "on_each_pair's_order": {"agree": 1, "disagree": 0}, "mean_difference": -0.365, "mean_absolute_difference_as_percent_of_the_mean_size": 10.0, "mean_absolute_difference_in_changes_between_members_as_percent_of_their_mean_size": 1.4}, "rev-vdW-DF2 against r²SCAN+rVV10": {"on_each_member's_sign": {"agree": 2, "disagree": 0}, "on_each_pair's_order": {"agree": 1, "disagree": 0}, "mean_difference": 0.48, "mean_absolute_difference_as_percent_of_the_mean_size": 13.2, "mean_absolute_difference_in_changes_between_members_as_percent_of_their_mean_size": 8.1}, "RPBE against r²SCAN+rVV10": {"on_each_member's_sign": {"agree": 1, "disagree": 1}, "on_each_pair's_order": {"agree": 1, "disagree": 0}, "mean_difference": 3.66, "mean_absolute_difference_as_percent_of_the_mean_size": 100.5, "mean_absolute_difference_in_changes_between_members_as_percent_of_their_mean_size": 27.0}}}]}